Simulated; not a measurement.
{"formula": "AgIrTeO6", "space_group": "P-31c", "property": "orbital make-up of the electronic states", "method": {"name": "r²SCAN, with Löwdin's projections of the states", "program": "our DFT code", "known_error": "In our tests on 61 crystals, our DFT code and VASP agreed within 0.05 eV on a centre and 1 point on a share nine times in ten, but another choice of orbitals often changes a share by 10 to 60% of itself, and typically moves a centre by 0.1 eV, or by 0.3 for an early metal's d and 0.7 for a metal's p."}, "notes": ["Our DFT code projects the states on free atoms' orbitals, made orthogonal by Löwdin's method, and our own script averages over energy, so counts and shares are approximate.", "A shell's centre is the mean energy of the middle 80% of its filled states, over all its element's atoms, and its marks are the means around their 10% and 90% points. Its count includes its share of the bonds, so a formally empty shell has one too.", "What a shell has below the lowest energy that is counted, as in the 2s bands of N, O and F, is left out, so its count can be short.", "Energies are from the valence-band top, and states are counted down to −12 eV, or −17 for Te 5s. A shell may have gaps between its marks, so its centre is a mean and needn't be a level. Weight in a distant band can pull a mark far out, and the centre too.", "The shares of the highest filled and the lowest empty state are means over any states that are degenerate with them. Those within 0.3 eV can differ, since a flatter band nearby can outweigh that state.", "The rest of the states lies in shells that aren't named, such as most elements' outer s, or in no orbital, as between the atoms. Most metals' empty p shells aren't projected on, so their neighbours' counts and shares take in part of that weight.", "These states are calculated without spin–orbit coupling, which would split Ir 5d and Te 5p, and could mix or swap the make-up of the band edges.", "The remaining notes are on the crystal's structure and ground state.", "The magnetic orders were compared without spin–orbit coupling, which is strong on Ir, and can change which is lowest.", "r²SCAN can choose the wrong magnetic order, or give one to a crystal that really has none."], "caution": "The crystal's structure or ground state is in some doubt; see the notes after the results.", "structure": {"cell": {"a": 5.224, "c": 9.811}, "sites": [["Ag", "2b", 0, 0, 0], ["Ir", "2c", "1/3", "2/3", 0.25], ["Te", "2d", "2/3", "1/3", 0.25], ["O", "12i", -0.0008, 0.3734, 0.1404]], "relaxed_in": "r²SCAN", "starting_structure": "a calculated one from the Alexandria database"}, "values": {"filled_shells": {"Ag 4d": {"electrons_per_atom": 9.7, "centre_eV": -1.95, "lower_mark_eV": -3.9, "upper_mark_eV": -0.7}, "Ir 5d": {"electrons_per_atom": 6.4, "centre_eV": -4.19, "lower_mark_eV": -7.6, "upper_mark_eV": -0.5}, "Te 5s": {"electrons_per_atom": 0.8, "centre_eV": -10.46, "lower_mark_eV": -11.2, "upper_mark_eV": -3.3}, "Te 5p": {"electrons_per_atom": 1.3, "centre_eV": -6.76, "lower_mark_eV": -7.8, "upper_mark_eV": -3.2}, "O 2p": {"electrons_per_atom": 4.9, "centre_eV": -4.24, "lower_mark_eV": -7.3, "upper_mark_eV": -1.5}}, "shares_within_0.3_eV_of_the_valence_band_top_percent": {"O 2p": 42, "Ir 5d": 31, "Ag 4d": 23, "Te 5p": 1, "Te 5s": 1, "the rest": 3}, "shares_within_0.3_eV_of_the_conduction_band_bottom_percent": {"Ir 5d": 48, "O 2p": 38, "Ag 4d": 8, "Te 5p": 2, "Te 5s": 1, "the rest": 4}, "shares_of_the_highest_filled_state_percent": {"Ir 5d": 51, "O 2p": 44, "Te 5p": 1, "Ag 4d": 1, "the rest": 2}, "shares_of_the_lowest_empty_state_percent": {"Ir 5d": 51, "O 2p": 36, "Ag 4d": 7, "Te 5s": 1, "Te 5p": 1, "the rest": 4}}, "ground_state": {"method": "r²SCAN", "program": "our DFT code", "energy_above_hull_meV_per_atom": 22, "magnetic_order": "antiferromagnetic", "kind_of_order_is_decided_in_this_method": false}, "notes_on_the_results": {"notes": ["The remaining notes are on the crystal's structure and ground state.", "The magnetic order is undecided, since the states that were compared may fill their orbitals differently.", "Without a U, the gap in r²SCAN of a compound with moments on an open d shell can be several times too narrow."]}, "run_times": {"this_property": ["Our DFT code, r²SCAN single point with density of states (18 atoms, 256 k-points, 864-point k-mesh for the density of states, spin-polarised): 3.0 min on 16 vCPUs (AMD EPYC)."]}}